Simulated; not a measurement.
{"formula": "Cs5Br4F", "space_group": "I4", "property": "band gap", "method": {"name": "HSE06, without phonons or spin–orbit coupling, but for the values that name the coupling", "program": "dft"}, "notes": ["The change that spin–orbit coupling makes to the gap is from HSE06 made self-consistent with it.", "Coordinates of k are in the reciprocal axes of the conventional cell."], "structure": {"cell": {"a": 10.933, "c": 7.131}, "sites": [["Cs", "2a", 0, 0, 0], ["Cs", "8c", 0.0901, 0.2648, 0.4429], ["Br", "8c", 0.0859, 0.3042, 0.9402], ["F", "2a", 0, 0, 0.4032]], "relaxed_in": "r²SCAN+rVV10", "starting_structure": "a calculated one from the Alexandria database"}, "values": {"band_gap_eV": 5.5, "gap_type": "direct", "valence_top_at": "Γ", "conduction_bottom_at": "Γ", "least_direct_gap_eV": 5.5, "band_gap_with_spin_orbit_eV": 5.34, "least_direct_gap_with_spin_orbit_eV": 5.34}, "ground_state": {"method": "r²SCAN+rVV10", "program": "dft", "energy_above_hull_meV_per_atom": 69, "band_gap_eV": 4.8, "magnetic_order": "none"}, "notes_on_the_results": {"notes": ["The valence bands are as high at a point near k = (0, 0, 0.13), to within 0.01 eV."], "on_the_method": {"known_error": "In our tests on ten ionic halides to which it gave 4 to 6 eV, HSE06 was 1.1 to 2.6 eV narrower than the measured band gap."}}, "run_times": {"this_property": ["HSE06 single point with band energies (10 atoms, 3×3×3 k-mesh, bands at 6 k-points): 31 s on 16 vCPUs (Intel Xeon).", "r²SCAN+SOC single point with band energies (10 atoms, 3×3×3 k-mesh, with a search for the band edges over many further k-points): 12 s on 16 vCPUs (Intel Xeon).", "HSE06+SOC single point with band energies (10 atoms, 3×3×3 k-mesh, bands at 1 k-point): 2.9 min on 16 vCPUs (Intel Xeon).", "r²SCAN single point, 2 runs (10 atoms): 16 s (32 k-points) and 28 s (96 k-points) on 4 vCPUs (Intel Xeon).", "r²SCAN single point with band energies, 3 runs (10 atoms, 32 k-points): from 25 s (bands at 15 k-points) to 36 s (bands at 37 k-points) on 4 vCPUs (Intel Xeon), summing to 90 s.", "Together these used 66 vCPU-minutes."]}}